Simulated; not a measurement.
{"formula": "CrPt6Zn", "space_group": "P4/mmm", "property": "electric field gradients and quadrupole couplings", "method": {"name": "r²SCAN", "program": "dft", "known_error": "These runs use the DFT code's usual PAW data, as the ground state did."}, "notes": ["The gradients are for atoms at rest. Vzz is the tensor's principal value of largest size. A coupling is the size of eQVzz/h, for the isotope's tabulated quadrupole moment Q (Stone, IAEA, INDC(NDS)-0833, 2021). A site's number counts its element's sites in the structure's order.", "Spin–orbit coupling is left out, which can move the gradients at and beside Pt. In our tests it moved some heavy elements' by next to nothing, and Bi's in Bi₂Se₃ by over half.", "The gradients are those of the magnetic state, whose order, uneven filling of the orbitals or slight distortion can give a site a gradient or an asymmetry that the structure's symmetry forbids. Where it makes a site's atoms differ, the largest is given. An NQR line leaves out the hyperfine field of that order, which would split it.", "The remaining notes are on the crystal's structure and ground state.", "r²SCAN can give a metal moments that are too large, or that the real one lacks, and can choose the wrong order."], "caution": "Some of these results are doubtful; see the notes after them.", "structure": {"cell": {"a": 3.898, "c": 7.779}, "sites": [["Cr", "1a", 0, 0, 0], ["Pt", "1c", 0.5, 0.5, 0], ["Pt", "1d", 0.5, 0.5, 0.5], ["Pt", "4i", 0, 0.5, 0.2486], ["Zn", "1b", 0, 0, 0.5]], "relaxed_in": "r²SCAN", "starting_structure": "a calculated one from the Open Quantum Materials Database"}, "values": {"sites": {"Cr": {"Vzz_1e21_V_per_m2": 1.0, "asymmetry": 0.0, "isotope": "53Cr", "quadrupole_coupling_size_MHz": 3.64, "highest_NQR_line_MHz": 1.82}, "Pt1": {"Vzz_1e21_V_per_m2": -5.91, "asymmetry": 0.0, "Vzz_axis": "along c"}, "Pt2": {"Vzz_1e21_V_per_m2": -5.16, "asymmetry": 0.0, "Vzz_axis": "along c"}, "Pt3": {"Vzz_1e21_V_per_m2": -6.49, "asymmetry": 0.04, "Vzz_axis": "at right angles to c"}, "Zn": {"Vzz_1e21_V_per_m2": 0.37, "asymmetry": 0.0, "isotope": "67Zn", "quadrupole_coupling_size_MHz": 1.1, "highest_NQR_line_MHz": 0.329}}}, "ground_state": {"method": "r²SCAN", "program": "dft", "energy_above_hull_meV_per_atom": 0, "magnetic_order": "antiferromagnetic"}, "notes_on_the_results": {"notes": ["By Löwdin's projections in the DFT code, Pt1's d orbitals hold 8.97 electrons, and dxy + dx²−y² − (dxz + dyz)/2 − dz² is +0.05, with z along the axis of Vzz; Pt2's d orbitals hold 9.07 electrons, and dxy + dx²−y² − (dxz + dyz)/2 − dz² is +0.13, with z along the axis of Vzz; Pt3's d orbitals hold 9.00 electrons, and dxy + dx²−y² − (dxz + dyz)/2 − dz² is +0.08, with z along the axis of Vzz. These counts move charge from anions to cations, so they compare only between sites with like neighbours, and to about 0.03 electron. A positive imbalance makes Vzz more positive, but uneven p orbitals, which aren't counted, often outweigh it.", "The gradient at Pt1, Pt2 and Pt3 is what is left of large parts that cancel.", "At Cr and Zn, a coarser mesh of k-points may change the gradient by up to a quarter, or by 0.04 × 10²¹ V/m² where it is small.", "We haven't compared a gradient at Pt1, Pt2 and Pt3 with measurement, so the known error doesn't cover it."]}, "run_times": {"this_property": ["r²SCAN single point with electric field gradients (16 atoms, 768 k-points, spin-polarised): 2.1 min on 16 vCPUs (Intel Xeon).", "r²SCAN single point with electric field gradients on a coarser k-mesh as a check (16 atoms, 392 k-points, spin-polarised): 2.7 min on 4 vCPUs (Intel Xeon).", "r²SCAN single point (16 atoms, 392 k-points, spin-polarised): 33 s on 16 vCPUs (AMD EPYC).", "Together these used 53 vCPU-minutes."]}}